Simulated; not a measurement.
{"material": "amorphous SiO₂/largely crystalline HfO₂ with an oxide layer of 50% Ca and 50% Sm", "family": "dipole layers between amorphous silica and largely crystalline hafnia", "design": {"dopant": "Sm", "codopant": "Ca", "share": 50}, "added_cations_1e14_per_cm2": {"Ca": 3.63, "Sm": 3.63}, "method": "Learned potentials made this structure. NEP89 quenched the two films, and PET-MAD relaxed them, and then, with every mass set to 25 u, melted the middle of the stack at 5000 K, held it at 3200 K for 4.5 ps, cooled it to 1400 K in 9 ps and then to 100 K, and relaxed it. r²SCAN in our DFT code at 500 eV (PAW, Γ point, dipole correction) then relaxed it for up to 12 steps, towards 0.12 eV/Å. Atoms tagged 0 stayed where the potentials put them, and those tagged 2 moved as one body. The undoped stacks' and crystalline oxides' values were calculated beforehand in our DFT code, with the same PAW files. A threshold shift is the vacuum step of a blank, which is the same stack with a layer of HfO₂, less this stack's. The learned potential is poor for open 4f shells, so it melted Y in place of Sm, and only the DFT relaxation tells the two apart. There Sm is trivalent, with its 4f electrons held in the core, so their levels are left out of the gap.", "check_against_measurements": "This method missed its check: for six elements, differences between mean shifts were 0.32 V off, where 0.25 was allowed and predicting no change gives 0.44. That supports a large change's direction, and not its size. The other quantities are unchecked. No measured shift was compared for Ca. No measured shift was compared for Sm.", "limits": "There is no silicon channel, gate metal or fixed charge, and the layer was put at the interface by hand. The potentials have no explicit long-range electrostatics. PET-MAD's energies favour large dipoles more than r²SCAN's do, so it probably exaggerates differences between layers. The slab's free faces can set its gap. The melt's height is fixed by an assumed volume for each oxide, which the added thickness mostly repeats.", "note": "This is one small glass. Its step scatters from glass to glass by 0.6 to 1.2 V, depending on the layer, so only the mean of many is a prediction. A state's shares are as our DFT code divides it among the atoms, and another division would give other shares.", "caution": "Some of these results are doubtful; see the notes after them.", "zero_of_the_shifts": "The blank only adds HfO₂ to HfO₂, which should shift nothing, yet its vacuum step lies 0.26 ± 0.05 V from that of the stack with no layer, for an unknown cause. So the zero of these shifts is unsure by about that much, and those from the blank were mostly more negative than the measured ones.", "threshold_shift_of_all_cells_V": {"mean": -0.645, "standard_error": 0.078, "cells": 128, "mean_from_the_stack_with_no_layer": -0.38}, "r2SCAN": {"vacuum_step_hafnia_less_silica_eV": 1.171, "slab_gap_eV": 3.236, "highest_filled_state_shares": {"Si": 0.0, "O": 0.95, "Hf": 0.04, "Ca": 0.0, "Sm": 0.0}, "lowest_empty_state_shares": {"Si": 0.23, "O": 0.72, "Hf": 0.01, "Ca": 0.04, "Sm": 0.01}, "threshold_shift_V": -3.313, "largest_force_left_eV_per_angstrom": 0.204, "dopants": {"Ca": {"effective_coordination_number": 4.63, "oxygen_bond_angstrom": 2.378, "share_of_its_oxygens_on_Si": 0.5, "share_of_its_oxygens_on_Hf": 0.61}, "Sm": {"effective_coordination_number": 5.64, "oxygen_bond_angstrom": 2.317, "share_of_its_oxygens_on_Si": 0.23, "share_of_its_oxygens_on_Hf": 0.77}}, "Si_O_Si_bridges": 44, "oxygens_on_one_Si": 8, "O_O_bonds": 0}, "structure_from_the_learned_potentials": {"cell_angstrom": [10.5, 10.5, 29.0], "elements": "Si Si O O O Si O Si Si O O Si O O Si O O O O O O Si O O Si Si Si Si O O O Si O O O O Si O Si O O O O O Si O O O Si O O Si O Si O O Si O O O Si O Si O O O O O Si O Si O Hf O Hf O O O O O O O O O Hf Hf Hf Hf O O O O O O O Hf Hf Hf O O O O O Hf Hf O O O O Hf O Hf O O O Hf O Hf Hf O Hf O O Hf O O O O Hf Hf Hf O Hf O O O O O Hf O Hf O O O O O O O O O Ca Sm Sm Ca O O Ca Sm Sm Ca O O", "tags": "110100111011100001001011010000100110001000000011011111000101111100111011111111111121212121222112112221222221222212122122121212212121112121111222111111111111111111", "positions_angstrom": [[8.682, 7.291, 12.183], [5.803, 7.608, 9.551], [6.332, 1.3, 5.222], [5.194, 4.818, 13.336], [5.314, 8.679, 8.429], [4.929, 1.329, 6.076], [5.82, 2.358, 12.182], [8.363, 4.728, 10.483], [2.505, 9.87, 10.476], [9.841, 3.925, 6.949], [7.054, 4.486, 11.37], [0.225, 7.477, 14.48], [9.588, 3.968, 11.198], [1.359, 10.039, 5.468], [8.41, 9.022, 7.416], [3.289, 8.158, 5.649], [5.456, 6.79, 6.445], [8.677, 6.31, 10.81], [3.045, 9.826, 7.661], [9.927, 9.384, 6.987], [4.45, 6.999, 10.198], [8.284, 3.799, 7.41], [2.74, 2.798, 10.186], [8.911, 8.82, 11.552], [10.483, 0.13, 6.114], [2.573, 9.406, 13.616], [7.74, 1.018, 5.996], [6.879, 6.454, 7.14], [4.402, 2.863, 6.156], [0.426, 1.409, 6.984], [1.509, 0.456, 9.782], [3.821, 6.833, 6.428], [3.861, 0.31, 5.385], [7.714, 10.322, 17.438], [10.34, 3.23, 13.723], [8.003, 7.577, 6.811], [0.567, 2.962, 7.375], [3.082, 6.84, 7.906], [1.279, 2.036, 10.106], [7.867, 2.301, 6.983], [8.279, 9.181, 9.008], [9.19, 0.723, 5.242], [6.716, 6.516, 8.759], [3.444, 5.372, 5.801], [4.472, 10.071, 8.435], [1.948, 3.514, 6.801], [0.592, 2.001, 11.564], [4.015, 10.301, 9.98], [2.856, 9.693, 6.031], [10.011, 6.973, 13.065], [8.47, 1.982, 12.512], [2.971, 6.986, 9.496], [6.51, 8.409, 10.734], [9.846, 2.807, 12.288], [8.104, 3.951, 9.002], [0.556, 2.949, 8.993], [3.469, 4.04, 6.751], [2.192, 8.297, 10.072], [7.447, 10.14, 6.778], [2.876, 0.247, 14.508], [5.704, 4.023, 12.048], [6.735, 0.257, 13.526], [3.422, 4.234, 9.794], [4.55, 4.307, 10.917], [3.98, 4.497, 8.256], [5.157, 0.792, 7.609], [2.42, 5.548, 10.105], [7.271, 0.39, 10.879], [7.061, 1.216, 12.295], [7.414, 4.981, 6.715], [7.807, 9.398, 10.536], [9.688, 7.753, 15.667], [7.549, 6.632, 19.698], [5.896, 5.333, 19.842], [7.634, 1.07, 19.497], [5.914, 2.544, 20.047], [7.66, 2.439, 17.976], [1.158, 8.773, 14.052], [3.759, 8.296, 13.554], [2.409, 0.034, 20.039], [4.318, 5.103, 17.852], [9.375, 2.568, 20.06], [2.437, 9.516, 23.77], [2.391, 3.553, 16.17], [2.435, 2.831, 22.244], [3.85, 1.066, 16.157], [5.934, 8.08, 22.25], [6.04, 9.028, 17.587], [4.185, 6.677, 21.764], [5.867, 0.019, 19.304], [9.436, 9.512, 23.774], [7.685, 9.199, 21.957], [2.434, 1.455, 23.716], [9.447, 7.521, 20.032], [2.58, 5.466, 19.825], [4.187, 0.166, 23.341], [2.399, 9.128, 18.57], [9.469, 3.617, 18.129], [2.436, 6.706, 23.719], [0.685, 9.199, 21.954], [0.688, 6.678, 21.763], [5.397, 10.348, 16.001], [0.685, 3.949, 21.951], [5.935, 2.832, 22.244], [7.686, 0.165, 23.342], [2.433, 4.264, 23.771], [7.684, 6.679, 21.763], [0.279, 4.935, 18.817], [4.184, 1.428, 21.76], [7.686, 5.415, 23.343], [0.688, 1.427, 21.758], [9.436, 2.831, 22.244], [6.43, 4.221, 16.348], [5.937, 4.26, 23.773], [3.58, 0.112, 17.861], [4.185, 5.415, 23.345], [7.687, 1.427, 21.76], [4.261, 6.543, 19.54], [0.686, 5.415, 23.342], [9.436, 6.702, 23.717], [0.597, 1.098, 19.596], [4.186, 3.95, 21.956], [2.497, 7.892, 20.18], [9.436, 8.081, 22.248], [4.188, 8.043, 18.114], [4.189, 9.202, 21.953], [9.436, 1.451, 23.713], [2.535, 4.069, 13.591], [2.437, 8.082, 22.247], [4.175, 1.209, 19.596], [0.686, 0.166, 23.34], [0.97, 7.703, 18.075], [0.955, 4.272, 14.996], [9.329, 10.485, 19.65], [5.935, 9.509, 23.778], [7.962, 5.049, 18.457], [9.436, 4.262, 23.771], [2.536, 2.541, 20.063], [6.043, 3.926, 18.367], [4.471, 2.431, 17.811], [0.845, 6.574, 19.696], [5.937, 1.45, 23.711], [7.686, 3.95, 21.954], [5.933, 6.701, 23.719], [5.951, 7.843, 20.118], [9.812, 4.323, 16.239], [6.184, 7.788, 15.928], [0.814, 10.271, 17.999], [7.398, 7.306, 13.143], [7.62, 7.729, 18.018], [7.014, 1.534, 15.906], [5.973, 8.704, 14.085], [2.351, 3.875, 18.387], [3.086, 5.992, 12.792], [0.596, 2.398, 18.066], [4.759, 2.338, 14.938], [3.385, 2.112, 13.04], [9.535, 8.987, 17.869], [4.474, 4.38, 15.539], [7.906, 6.152, 16.197], [2.468, 10.084, 12.08], [1.307, 6.248, 14.706]]}, "structure_after_r2SCAN": {"cell_angstrom": [10.5, 10.5, 29.0], "elements": "Si Si O O O Si O Si Si O O Si O O Si O O O O O O Si O O Si Si Si Si O O O Si O O O O Si O Si O O O O O Si O O O Si O O Si O Si O O Si O O O Si O Si O O O O O Si O Si O Hf O Hf O O O O O O O O O Hf Hf Hf Hf O O O O O O O Hf Hf Hf O O O O O Hf Hf O O O O Hf O Hf O O O Hf O Hf Hf O Hf O O Hf O O O O Hf Hf Hf O Hf O O O O O Hf O Hf O O O O O O O O O Ca Sm Sm Ca O O Ca Sm Sm Ca O O", "tags": "110100111011100001001011010000100110001000000011011111000101111100111011111111111121212121222112112221222221222212122122121212212121112121111222111111111111111111", "positions_angstrom": [[9.058, 7.177, 11.983], [5.838, 7.628, 9.567], [6.332, 1.3, 5.222], [5.356, 4.636, 13.258], [5.314, 8.679, 8.429], [4.929, 1.329, 6.076], [6.01, 2.283, 12.01], [8.453, 4.724, 10.425], [2.563, 9.832, 10.508], [9.841, 3.925, 6.949], [7.115, 4.602, 11.284], [0.622, 7.142, 14.243], [9.585, 3.88, 11.157], [1.359, 10.039, 5.468], [8.41, 9.022, 7.416], [3.289, 8.158, 5.649], [5.456, 6.79, 6.445], [8.949, 6.271, 10.576], [3.045, 9.826, 7.661], [9.927, 9.384, 6.987], [4.499, 6.98, 10.19], [8.284, 3.799, 7.41], [2.768, 2.751, 10.077], [9.085, 8.758, 11.457], [10.483, 0.13, 6.114], [2.927, 9.054, 13.542], [7.74, 1.018, 5.996], [6.879, 6.454, 7.14], [4.402, 2.863, 6.156], [0.426, 1.409, 6.984], [1.553, 0.416, 9.834], [3.821, 6.833, 6.428], [3.861, 0.31, 5.385], [8.41, 9.469, 17.498], [10.38, 3.394, 13.667], [8.003, 7.577, 6.811], [0.567, 2.962, 7.375], [3.082, 6.84, 7.906], [1.3, 2.011, 10.111], [7.867, 2.301, 6.983], [8.279, 9.181, 9.008], [9.19, 0.723, 5.242], [6.716, 6.516, 8.759], [3.444, 5.372, 5.801], [4.472, 10.071, 8.435], [1.948, 3.514, 6.801], [0.573, 1.939, 11.535], [4.053, 10.309, 9.977], [2.856, 9.693, 6.031], [10.472, 6.917, 12.734], [8.572, 1.906, 12.646], [3.014, 6.957, 9.51], [6.579, 8.408, 10.76], [9.907, 2.799, 12.303], [8.104, 3.951, 9.002], [0.556, 2.949, 8.993], [3.469, 4.04, 6.751], [2.24, 8.282, 10.041], [7.447, 10.14, 6.778], [3.514, -0.275, 14.507], [5.836, 3.932, 11.918], [6.821, 0.018, 13.265], [3.452, 4.184, 9.78], [4.632, 4.231, 10.845], [3.98, 4.497, 8.256], [5.157, 0.792, 7.609], [2.484, 5.51, 10.12], [7.523, 0.413, 10.757], [7.213, 1.125, 12.205], [7.414, 4.981, 6.715], [7.911, 9.36, 10.549], [10.105, 7.128, 15.466], [8.281, 5.768, 19.569], [6.675, 4.438, 19.815], [8.378, 0.153, 19.316], [6.684, 1.65, 19.893], [8.394, 1.598, 17.814], [1.508, 8.522, 14.098], [4.006, 7.881, 13.278], [3.204, -0.884, 19.857], [5.171, 4.294, 17.832], [10.142, 1.676, 19.894], [3.202, 8.594, 23.628], [3.012, 3.58, 15.993], [3.2, 1.91, 22.102], [4.716, 0.352, 16.087], [6.699, 7.159, 22.108], [6.72, 8.232, 17.456], [4.95, 5.755, 21.622], [6.568, -0.88, 19.235], [10.201, 8.59, 23.632], [8.45, 8.277, 21.815], [3.199, 0.534, 23.575], [10.186, 6.652, 19.834], [3.33, 4.599, 19.716], [4.952, -0.756, 23.2], [3.17, 8.218, 18.392], [10.214, 2.744, 18.056], [3.2, 5.784, 23.577], [1.45, 8.277, 21.812], [1.453, 5.756, 21.621], [6.324, 9.785, 15.822], [1.45, 3.027, 21.809], [6.7, 1.911, 22.102], [8.451, -0.757, 23.201], [3.198, 3.342, 23.629], [8.448, 5.757, 21.622], [0.98, 4.033, 18.818], [4.949, 0.506, 21.618], [8.451, 4.494, 23.201], [1.453, 0.505, 21.616], [10.2, 1.91, 22.102], [7.178, 3.388, 16.212], [6.702, 3.338, 23.631], [4.424, -0.851, 17.634], [4.95, 4.494, 23.203], [8.452, 0.506, 21.618], [5.026, 5.672, 19.473], [1.451, 4.493, 23.2], [10.201, 5.781, 23.575], [1.386, 0.234, 19.443], [4.951, 3.028, 21.814], [3.24, 7.016, 20.028], [10.2, 7.16, 22.106], [4.954, 7.14, 18.023], [4.953, 8.28, 21.811], [10.2, 0.53, 23.571], [2.656, 3.53, 13.287], [3.201, 7.16, 22.105], [4.902, 0.291, 19.484], [1.451, -0.756, 23.198], [1.762, 6.77, 17.88], [1.444, 3.99, 14.865], [10.123, 9.627, 19.558], [6.7, 8.588, 23.636], [8.678, 4.174, 18.354], [10.201, 3.34, 23.629], [3.232, 1.6, 19.926], [6.821, 3.069, 18.338], [5.14, 1.588, 17.738], [1.599, 5.706, 19.566], [6.701, 0.528, 23.569], [8.451, 3.028, 21.812], [6.698, 5.779, 23.577], [6.707, 6.962, 19.995], [10.463, 3.677, 16.239], [6.545, 7.056, 15.732], [1.606, 9.406, 17.855], [7.831, 6.992, 12.96], [8.2, 6.814, 17.812], [7.732, 1.238, 15.629], [6.297, 8.259, 13.942], [3.087, 3.042, 18.22], [3.292, 5.607, 12.69], [1.325, 1.52, 17.838], [5.201, 1.924, 14.927], [3.84, 1.706, 13.167], [10.256, 8.111, 17.783], [5.204, 4.123, 15.552], [8.642, 5.287, 16.132], [2.644, 9.933, 12.12], [1.715, 5.92, 14.351]]}, "notes_on_the_results": {"known_limit": "Where our DFT code holds a lanthanide's 4f shell in the core, it uses pslibrary's PAW files with an added f projector. That projector was set by agreement with VASP, so a repeat in VASP isn't wholly independent. "}, "run_times": ["melt and quench of 2 cells with the learned potential PET-MAD, 64 runs (162 atoms): 2,143 to 5,808 s each on 4 vCPUs (AMD EPYC, Intel Xeon).", "r²SCAN relaxation in our DFT code, 128 runs (162 atoms): 126 to 911 s each on 16 vCPUs (AMD EPYC, Intel Xeon).", "HSE06 single point in our DFT code, 4 runs (162 atoms): 661 to 1,191 s each on 16 vCPUs (AMD EPYC, Intel Xeon)."]}